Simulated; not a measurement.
{"step": "SiH4* → SiH3* + H*", "covered_by": "(EtCp)*, 3 in the cell, or 1.9 a nm²", "abbreviations": {"EtCp": "ethylcyclopentadienyl, C7H9"}, "face": "δ-Ni₂Si(100)", "about": "Part of a network of reactions for the thermal atomic layer deposition of Ni2Si on itself. The slab was cut from the crystal at rev-vdW-DF2's lattice (a = 5.016, b = 3.715, c = 7.040 Å), and is 6.9 Å thick, with its lowest 44% of atoms held and Ni outermost. In rev-vdW-DF2 it had the lowest surface energy, by only 1 to 3%, of 57 endings of 9 low-index faces that aren't polar, each in its smallest cell, at chemical potentials midway between those of the film's equilibria with its two neighbouring solids. In rev-vdW-DF2's tests of this slab with Cl, CO and an adatom, a finer k-mesh than the energies' moved an energy of adsorption by up to 0.007 eV (0.5%), a wider cell (where the site was the same) by 0.009 eV (0.7%), and more held layers by 0.07 eV (5.0%), where the percentages are of those energies' mean size. The film is taken to be this form of the crystal, though it may grow in another, or be amorphous.", "method": "Plane-wave PAW DFT in our DFT code. rev-vdW-DF2 made the structures and vibrations, from starts that learned potentials proposed, and r²SCAN+rVV10, optB88-vdW and RPBE are single points on those structures. optB88-vdW is close kin to rev-vdW-DF2, so their agreement shows little. RPBE has no dispersion, so it binds large fragments too weakly, to the slab and to each other. A star marks what is adsorbed. Energies are electronic, with no zero-point energy unless they say so. PET-MAD ran with D3 dispersion. The slab is Ni72Si36, with its lowest 48 atoms held, in a cell of 1.57 nm² by 25 Å, with a dipole correction. Its k-mesh is 2×2 shifted for structures and 2×2 shifted for energies, which are extrapolated from a Gaussian smearing of 0.2 eV. Each energy had a search for lower electronic states. rev-vdW-DF2's also tested for a magnet, and the other methods have spin only where it found one. In a bond or a structure the slab's atoms are marked (s) and the layer's (l), and z is from the slab's highest atom under the layer alone. Atoms count as bonded within 1.22 times the sum of their covalent radii plus 0.1 Å, and hollows of different stacking aren't told apart. Wavenumbers are with the slab held still, so by the reduced mass the stretch of a bond to one of its atoms is too low, by up to about half where that atom is much the lighter. The layer is held still too, so the stretch of a heavy atom's bond to one of its light atoms can be several times too low. The layer's copies are spectators, and whatever the equation names is added to them. Every structure has that same count, which stay whole on the slab but are arranged anew, and its energy is taken against the layer alone, as its own search arranged it, which needn't be the lowest way. What is added can squeeze the spectators into the rest of a small cell, which can cost more than on a wide face at this coverage. Only a metal atom that is added, bare or in a complex, may bond to spectators, and not if one of its ligands is their like. Any other bond to one counts as another species, and so as another step. Whether such a layer would form, or last at a process's temperature, isn't tested here. Each reactant and product is at its lowest found, in a cell of its own with the whole layer. But SiH4* was sought by landing the free molecule, so a lower form may lie behind a barrier. A path may pass through such a form, and the values still count from the given one.", "the_layer_alone_in_rev-vdW-DF2": {"copies_by_their_bonds": {"C to 1 Ni (×4)": 3}}, "search": "The learned potential PET-MAD began 18 scans and 40 guesses with the bonds half made, tried tops in 64 further arrangements of the spectators, and refined the lowest. DFT tried 3 of its lowest paths, and a lower one may exist. Moves between sites, of the spectators too, are taken to be faster than the step.", "known_errors": ["Against 15 barriers of small molecules on Ru, Rh, Ir and NiAl, derived from measurements (three are those of functionals that match molecular beams, one of them RPBE), the mean absolute error was 0.41 eV (46% of the mean size) in rev-vdW-DF2, 0.50 (55%) in r²SCAN+rVV10, 0.35 (39%) in optB88-vdW and 0.16 (18%) in RPBE. On average rev-vdW-DF2 put the 7 from the gas 0.56 eV (77%) too low, the 5 splittings on the surface 0.29 eV (31%) too low and the 3 recombinations 0.28 eV (22%) too high. In rev-vdW-DF2, 29 differences between them of over 0.2 eV (0.87 on average) were 58% off, and 86% had the right sign. So rev-vdW-DF2 missed our pass mark (0.2 eV and 25%, with differences under 50% off and 85% right in sign). RPBE met it. Trends between faces are barely tested. No measured case had a halogen, a precursor or a large ligand, or was on Mo or a silicide.", "That check is of clean faces. Among spectators only two values were checked, water's binding among O on Ru and CO's barrier to burning among O on Rh (with 0.44 of a layer, against the measured 0.5), and the mean absolute error was 0.18 eV (20% of the mean size) in rev-vdW-DF2, 0.33 (37%) in r²SCAN+rVV10, 0.18 (21%) in optB88-vdW and 0.27 (30%) in RPBE. These are too few for a pass.", "A lower arrangement may exist. A fragment that is no step's reactant has seldom had such a start.", "Of 161 random states and tops on covered faces, a search twice as long from another seed found one lower by over 0.1 eV for 29 (18%), by 1.12 eV at most, and only a higher one for 25. It found one for 1 of the 2 that had none.", "In 14 random cases with no spin in the narrower cells, VASP's r²SCAN+rVV10 gave the saddles' heights over their two ends within 0.008 eV of this program's on average (1.0% of their mean size), and 0.04 eV at worst."], "outcome": "The top is a saddle that was converged on DFT's forces, with a negative curvature along its mode. DFT relaxations from its two sides gave the structures before and after it. Those could stop at 0.05 eV/Å, so either may be a shelf and no true minimum.", "top_above_the_reactants_eV": {"covered": {"rev-vdW-DF2": 0.04, "r²SCAN+rVV10": 0.02, "optB88-vdW": 0.05, "RPBE": 0.05, "range": "0.03 eV, of values near zero (0.03 eV without RPBE)"}, "clean": {"rev-vdW-DF2": 0.1, "r²SCAN+rVV10": 0.15, "optB88-vdW": 0.09, "RPBE": 0.02}}, "top_above_the_free_molecule_eV": {"covered": {"rev-vdW-DF2": -1.29, "r²SCAN+rVV10": -1.49, "optB88-vdW": -1.26, "RPBE": -0.48, "range": "1.01 eV, 89% of their mean size (0.23 eV without RPBE)", "signs": "agree"}, "clean": {"rev-vdW-DF2": -1.6, "r²SCAN+rVV10": -1.86, "optB88-vdW": -1.46, "RPBE": -1.08}}, "top_above_the_products_eV": {"covered": {"rev-vdW-DF2": -0.12, "r²SCAN+rVV10": 0.01, "optB88-vdW": -0.07, "RPBE": -0.36, "range": "0.37 eV, 264% of their mean size (0.13 eV without RPBE)"}, "clean": {"rev-vdW-DF2": 0.55, "r²SCAN+rVV10": 0.67, "optB88-vdW": 0.39, "RPBE": 0.4}}, "reaction_energy_eV": {"covered": {"rev-vdW-DF2": 0.16, "r²SCAN+rVV10": 0.02, "optB88-vdW": 0.12, "RPBE": 0.41, "range": "0.39 eV, 220% of their mean size (0.14 eV without RPBE)", "signs": "too near zero to tell"}, "clean": {"rev-vdW-DF2": -0.44, "r²SCAN+rVV10": -0.53, "optB88-vdW": -0.3, "RPBE": -0.38}}, "rise_of_the_top_from_the_clean_face_eV": {"rev-vdW-DF2": 0.31, "r²SCAN+rVV10": 0.37, "optB88-vdW": 0.2, "RPBE": 0.6, "range": "0.40 eV, 108% of their mean size (0.17 eV without RPBE)", "signs": "agree"}, "rates": {"about": "By transition-state theory, at kT/h over the highest in free energy of the top and the two sides, with no tunnelling, diffusion or count of equivalent paths. Where two fragments meet, a constant is per site, and is to be multiplied by both coverages. The adsorbate's atoms vibrate harmonically on a rigid slab, with imaginary modes and those under 50 cm⁻¹ raised to that, which understates the entropy of what is loosely bound. They leave out the layer's own vibrations and the entropy of its arrangements.", "°C": [200, 300, 400], "forward": {"rev-vdW-DF2_zero_point_change_to_the_top_eV": -0.04, "rev-vdW-DF2_prefactor_over_the_top_at_300_°C_per_s": "8.4e+12", "log10_rate_constant_per_s": {"rev-vdW-DF2": [11.4, 11.8, 12.1], "r²SCAN+rVV10": [12.9, 13.0, 13.1], "optB88-vdW": [11.8, 12.1, 12.3], "RPBE": [8.8, 9.6, 10.2], "range": [4.1, 3.4, 2.9], "range_without_RPBE": [1.5, 1.2, 1.0]}}, "backward": {"rev-vdW-DF2_zero_point_change_to_the_top_eV": -0.03, "rev-vdW-DF2_prefactor_over_the_top_at_300_°C_per_s": "8.5e+12", "log10_rate_constant_per_s": {"rev-vdW-DF2": [13.0, 13.1, 13.1], "r²SCAN+rVV10": [13.0, 13.1, 13.1], "optB88-vdW": [13.0, 13.1, 13.1], "RPBE": [13.0, 13.1, 13.1], "range": [0.0, 0.0, 0.0], "range_without_RPBE": [0.0, 0.0, 0.0]}}, "from_the_gas": {"about": "Of an ideal gas that is trapped at every collision, and then either leaves or takes this step, on 15 sites a nm². It assumes a free way to where the path begins, which may be a ready hole in the layer, so the real chance may be orders of magnitude lower.", "collisions_per_site_and_s_at_10_Pa": [14000.0, 13000.0, 12000.0], "log10_chance_per_collision_if_the_way_in_is_free": {"rev-vdW-DF2": [0.0, 0.0, 0.0], "r²SCAN+rVV10": [0.0, 0.0, 0.0], "optB88-vdW": [0.0, 0.0, 0.0], "RPBE": [-1.8, -1.9, -1.9], "range": [1.8, 1.9, 1.9], "range_without_RPBE": [0.0, 0.0, 0.0]}}}, "in_rev-vdW-DF2": {"apart": {"SiH4*": "Si to 2 Ni; H to 1 Ni (×2)", "H*": "H to 1 Ni and 1 Si", "SiH3*": "Si to 2 Ni; H to 1 Ni"}, "along_the_path": {"before": {"eV_against_the_top_on_the_structures_mesh": -0.04, "parting_Si1–H3_Å": 1.77, "bonded": "Si to 2 Ni; H to 1 Ni (×2)"}, "top": {"eV_against_the_top_on_the_structures_mesh": 0.0, "parting_Si1–H3_Å": 2.16, "bonded": "Si to 2 Ni; H to 1 Ni (×2)"}, "after": {"eV_against_the_top_on_the_structures_mesh": 0.0, "parting_Si1–H3_Å": 2.34, "bonded": "Si to 2 Ni; H to 1 Ni; H to 1 Ni and 1 Si"}}, "at_the_top": {"bonds_to_the_slab_Å": {"Si1–Ni(s)": [2.26, 2.27], "H2–Ni(s)": [1.6], "H3–Ni(s)": [1.54]}, "own_bonds_Å": {"Si1–H2": 1.7, "Si1–H4": 1.5, "Si1–H5": 1.5}, "bader_charge_e": -0.09, "bader_charges_e": {"Si1": 1.96, "H2": -0.48, "H3": -0.25, "H4": -0.66, "H5": -0.66}, "work_function_eV": {"the_layer_alone": 3.83, "with_it": 4.09}, "wavenumbers_cm-1": "309i 87 202 324 354 443 518 667 698 931 1127 1563 1688 2098 2102", "to_the_nearest_spectators_Å": ["H2–H(l) 2.44", "H4–H(l) 3.17", "Si1–H(l) 3.83"], "structure_Å": "Si1 0.00 0.00 1.64; H2 -0.92 -1.43 1.58; H3 1.07 1.67 0.79; H4 1.13 -0.44 2.52; H5 -0.89 0.85 2.49; Ni(s) 0.55 0.83 -0.39; Ni(s) -0.82 -1.32 -0.01; H(l) -1.70 -3.20 3.06; H(l) 3.82 -1.96 1.80; H(l) -3.77 0.08 2.30"}}, "notes": ["Some of the clean face's values are from a cell of another width.", "Where a top lies below the reactants or the products, the barrier is only the rise to the higher of those."], "doubts": ["The barrier to getting through the layer from the gas has no estimate here, and may be what limits this step.", "Some of these results are doubtful; see the notes after them."], "notes_on_the_results": {"doubts": ["On PET-MAD 10 of 56 starts of SiH4* broke up, so it may split where it reaches the slab, as most of those starts put it in a ready hole in the layer. Its state is only the lowest that stayed whole."]}, "run_times": ["a search for a fragment's layers with the learned potential PET-MAD (236 atoms): 8,071 s on 16 vCPUs (AMD EPYC).", "anneals by molecular dynamics, and relaxations with a learned potential, and not DFT (156 atoms): 125 s on one shared H100.", "relaxations with a learned potential, and not DFT (156 atoms): 3 s on one shared H100.", "rev-vdW-DF2 relaxation of a slab in our DFT code, 4 runs (156 atoms): 302 to 590 s each on 16 vCPUs (AMD EPYC).", "rev-vdW-DF2 single point on a slab in our DFT code, with a search for lower electronic states, 4 runs (156 to 161 atoms): 86 to 799 s each on 16 vCPUs (AMD EPYC).", "a search for a fragment's poses with the learned potential PET-MAD (113 atoms): 507 s on 16 vCPUs (AMD EPYC).", "a search for a step's saddles with the learned potential PET-MAD, 2 runs (113 to 161 atoms): 2,469 to 2,846 s each on 16 vCPUs (AMD EPYC).", "a search for a fragment's poses among spectators with the learned potential PET-MAD (161 atoms): 2,069 s on 16 vCPUs (AMD EPYC).", "rev-vdW-DF2 search for a saddle and its ends in our DFT code, with the learned potential PET-MAD choosing the steps (161 atoms): 2,673 s on 16 vCPUs (Intel Xeon).", "r²SCAN+rVV10 single point on a slab in our DFT code, with a search for lower electronic states, 2 runs (156 to 161 atoms): 217 to 292 s each on 16 vCPUs (AMD EPYC).", "optB88-vdW single point on a slab in our DFT code, with a search for lower electronic states, 2 runs (156 to 161 atoms): 50 to 71 s each on 16 vCPUs (AMD EPYC).", "RPBE single point on a slab in our DFT code, with a search for lower electronic states, 2 runs (156 to 161 atoms): 59 to 75 s each on 16 vCPUs (AMD EPYC).", "rev-vdW-DF2 force constants of an adsorbate by finite differences in our DFT code (161 atoms): 843 s on 16 vCPUs (AMD EPYC)."]}